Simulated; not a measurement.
{"material": "amorphous SiO₂/largely crystalline HfO₂ with an oxide layer of 50% Ce and 50% Po", "family": "dipole layers between amorphous silica and largely crystalline hafnia", "design": {"dopant": "Ce", "codopant": "Po", "share": 50}, "added_cations_1e14_per_cm2": {"Ce": 3.63, "Po": 3.63}, "method": "Learned potentials made this structure. NEP89 quenched the two films, and PET-MAD relaxed them, and then, with every mass set to 25 u, melted the middle of the stack at 5000 K, held it at 3200 K for 4.5 ps, cooled it to 1400 K in 9 ps and then to 100 K, and relaxed it. r²SCAN at 500 eV (PAW, Γ point, dipole correction) then relaxed it for up to 12 steps, towards 0.12 eV/Å. Atoms tagged 0 stayed where the potentials put them, and those tagged 2 moved as one body. The undoped stacks' and crystalline oxides' values were calculated beforehand in the DFT code, with the same PAW files. A threshold shift is the vacuum step of a blank, which is the same stack with a layer of HfO₂, less this stack's.", "check_against_measurements": "This method missed its check: for six elements, differences between mean shifts were 0.32 V off, where 0.25 was allowed and predicting no change gives 0.44. That supports a large change's direction, and not its size. The other quantities are unchecked. No measured shift was compared for Ce. No measured shift was compared for Po.", "limits": "There is no silicon channel, gate metal or fixed charge, and the layer was put at the interface by hand. The potentials have no explicit long-range electrostatics. PET-MAD's energies favour large dipoles more than r²SCAN's do, so it probably exaggerates differences between layers. The slab's free faces can set its gap. The melt's height is fixed by an assumed volume for each oxide, which the added thickness mostly repeats.", "note": "This is one small glass. Its step scatters from glass to glass by 0.6 to 1.2 V, depending on the layer, so only the mean of many is a prediction. A state's shares are as the DFT code divides it among the atoms, and another division would give other shares.", "zero_of_the_shifts": "The blank only adds HfO₂ to HfO₂, which should shift nothing, yet its vacuum step lies 0.26 ± 0.05 V from that of the stack with no layer, for an unknown cause. So the zero of these shifts is unsure by about that much, and those from the blank were mostly more negative than the measured ones.", "threshold_shift_of_all_cells_V": {"mean": -0.741, "standard_error": 0.06, "cells": 122, "mean_from_the_stack_with_no_layer": -0.474}, "r2SCAN": {"vacuum_step_hafnia_less_silica_eV": -0.783, "slab_gap_eV": 1.835, "highest_filled_state_shares": {"O": 0.95, "Si": 0.0, "Hf": 0.04, "Po": 0.0, "Ce": 0.0}, "lowest_empty_state_shares": {"O": 0.04, "Si": 0.0, "Hf": 0.0, "Po": 0.0, "Ce": 0.95}, "threshold_shift_V": -0.013, "largest_force_left_eV_per_angstrom": 0.74, "dopants": {"Ce": {"effective_coordination_number": 5.24, "oxygen_bond_angstrom": 2.23, "share_of_its_oxygens_on_Si": 0.0, "share_of_its_oxygens_on_Hf": 0.78}, "Po": {"effective_coordination_number": 3.76, "oxygen_bond_angstrom": 2.085, "share_of_its_oxygens_on_Si": 0.14, "share_of_its_oxygens_on_Hf": 0.64}}, "Si_O_Si_bridges": 47, "oxygens_on_one_Si": 3, "O_O_bonds": 0}, "structure_from_the_learned_potentials": {"cell_angstrom": [10.5, 10.5, 30.0], "elements": "O Si O O Si O O O Si O O O Si Si O O Si O O Si Si Si O O O O O O O Si Si O O Si O Si Si O Si O O O O O O O Si O O Si O Si O Si O Si O O O Si O O O Si O O Si Si O O O O O O Hf O O Hf O Hf O Hf O O Hf O O O O O O Hf O O Hf Hf O O Hf O Hf O O O O O O Hf Hf Hf O Hf O Hf Hf O Hf O O O O Hf O O O Hf Hf O O Hf O O O Hf O O Hf O O O Hf O O O Po Ce Po Ce O O O O O O O O O O Ce O Po Po Ce O O O O O", "tags": "111010011110011110000000011011011100110100001000111110100110100100001011222122221211212122112121111122112111112221121122112212211222121112221221111111111111111111111111", "positions_angstrom": [[2.283, 1.372, 12.538], [9.903, 9.706, 12.171], [5.975, 6.153, 9.427], [5.727, 4.44, 7.585], [4.221, 8.182, 11.907], [9.86, 3.636, 6.185], [4.069, 10.345, 7.924], [7.632, 7.95, 10.758], [0.796, 1.807, 12.098], [6.833, 3.783, 9.905], [5.62, 7.732, 12.601], [3.89, 1.062, 5.581], [5.192, 7.603, 6.369], [6.445, 0.931, 12.562], [0.776, 4.861, 10.337], [3.214, 5.738, 9.401], [1.605, 6.032, 9.524], [2.062, 2.992, 5.934], [9.553, 6.292, 6.343], [6.739, 4.906, 8.742], [4.602, 10.347, 6.378], [10.162, 10.208, 6.811], [0.714, 2.523, 8.121], [4.682, 3.587, 5.497], [3.867, 2.398, 7.84], [8.666, 9.128, 13.035], [4.134, 2.889, 16.563], [0.279, 1.008, 6.014], [8.722, 2.034, 9.328], [8.538, 8.703, 9.656], [3.622, 2.554, 6.22], [1.403, 7.363, 10.425], [4.909, 1.479, 12.394], [7.224, 8.376, 12.307], [6.201, 0.14, 6.546], [4.479, 6.776, 9.213], [1.437, 7.426, 12.049], [0.636, 1.635, 10.504], [4.22, 1.172, 8.866], [3.392, 1.044, 10.219], [7.399, 4.626, 5.609], [4.439, 8.884, 5.671], [8.222, 4.952, 8.056], [5.248, 6.187, 5.574], [5.853, 1.434, 9.307], [1.017, 6.368, 8.05], [5.783, 4.693, 5.992], [9.318, 7.638, 8.679], [2.984, 7.306, 12.525], [0.114, 4.763, 11.851], [3.723, 9.698, 12.126], [3.588, 0.763, 11.818], [10.225, 0.73, 12.71], [8.778, 4.847, 6.509], [6.547, 9.904, 12.09], [7.301, 9.563, 7.048], [8.658, 9.953, 6.27], [0.596, 3.355, 12.524], [0.158, 7.053, 17.192], [10.303, 7.266, 7.434], [7.334, 1.839, 11.534], [10.142, 0.188, 8.365], [4.367, 7.405, 7.739], [7.194, 2.184, 9.942], [7.586, 9.566, 8.651], [0.325, 8.695, 6.78], [10.347, 1.604, 9.132], [0.586, 2.57, 6.506], [8.991, 4.687, 11.879], [6.732, 8.081, 6.646], [9.505, 9.647, 10.592], [4.339, 7.944, 10.309], [8.832, 9.417, 22.489], [5.332, 6.694, 22.688], [1.833, 8.168, 24.074], [3.589, 7.97, 20.679], [3.574, 1.772, 24.498], [0.079, 0.332, 22.968], [5.326, 4.165, 22.491], [0.079, 5.581, 22.974], [9.497, 4.875, 18.646], [5.335, 8.168, 24.078], [5.216, 5.246, 18.841], [1.937, 10.33, 18.546], [7.08, 0.33, 22.975], [7.171, 5.281, 20.669], [7.078, 1.77, 24.503], [7.85, 6.978, 13.108], [0.082, 9.463, 24.441], [1.83, 6.694, 22.686], [6.913, 8.068, 20.595], [8.91, 3.83, 20.355], [1.829, 1.444, 22.682], [7.247, 0.891, 16.809], [8.826, 2.917, 24.079], [1.908, 9.271, 20.376], [1.911, 7.802, 18.82], [7.333, 6.38, 17.143], [7.126, 1.247, 19.157], [1.883, 5.284, 18.842], [1.827, 2.916, 24.075], [7.086, 9.464, 24.451], [0.121, 2.738, 20.579], [5.778, 3.729, 14.342], [3.582, 7.024, 24.498], [10.423, 5.167, 15.225], [4.556, 0.467, 16.166], [5.351, 3.808, 20.337], [1.352, 8.694, 16.925], [3.545, 6.51, 19.286], [0.079, 1.769, 24.499], [3.58, 5.581, 22.973], [8.831, 6.694, 22.687], [0.143, 6.582, 19.226], [1.787, 3.855, 20.336], [8.829, 1.447, 22.685], [5.826, 2.103, 15.66], [7.737, 5.277, 14.831], [3.584, 9.466, 24.449], [0.084, 7.022, 24.502], [5.508, 2.413, 18.803], [8.806, 9.004, 20.441], [5.338, 9.415, 22.493], [5.33, 1.443, 22.689], [5.192, 7.769, 18.684], [8.833, 8.168, 24.075], [7.08, 5.579, 22.976], [0.095, 5.299, 20.882], [5.392, 10.302, 18.602], [3.58, 0.33, 22.972], [7.07, 4.212, 24.452], [1.836, 9.415, 22.488], [1.588, 2.712, 18.403], [5.326, 2.918, 24.077], [6.92, 0.087, 20.838], [0.163, 0.022, 20.77], [5.223, 9.232, 20.41], [8.821, 4.167, 22.494], [7.084, 7.02, 24.503], [1.827, 4.165, 22.492], [6.932, 6.606, 19.135], [0.072, 4.212, 24.448], [3.575, 4.215, 24.449], [0.582, 8.369, 15.093], [7.197, 5.034, 12.865], [9.406, 7.165, 15.193], [5.272, 9.171, 16.806], [3.592, 1.668, 18.183], [3.377, 8.464, 16.597], [0.167, 8.065, 20.632], [6.889, 3.469, 16.772], [10.02, 2.19, 16.497], [10.422, 10.159, 16.944], [3.574, 5.296, 20.868], [3.587, 0.018, 20.817], [8.743, 2.4, 18.852], [7.106, 2.761, 20.653], [6.848, 1.139, 14.116], [0.133, 4.095, 16.874], [8.149, 8.87, 15.839], [8.872, 0.288, 15.638], [6.047, 5.123, 16.114], [0.003, 1.126, 18.784], [8.784, 7.419, 19.14], [0.74, 8.827, 12.412], [0.602, 6.131, 12.624], [3.522, 2.835, 20.251], [8.642, 10.289, 18.953]]}, "structure_after_r2SCAN": {"cell_angstrom": [10.5, 10.5, 30.0], "elements": "O Si O O Si O O O Si O O O Si Si O O Si O O Si Si Si O O O O O O O Si Si O O Si O Si Si O Si O O O O O O O Si O O Si O Si O Si O Si O O O Si O O O Si O O Si Si O O O O O O Hf O O Hf O Hf O Hf O O Hf O O O O O O Hf O O Hf Hf O O Hf O Hf O O O O O O Hf Hf Hf O Hf O Hf Hf O Hf O O O O Hf O O O Hf Hf O O Hf O O O Hf O O Hf O O O Hf O O O Po Ce Po Ce O O O O O O O O O O Ce O Po Po Ce O O O O O", "tags": "111010011110011110000000011011011100110100001000111110100110100100001011222122221211212122112121111122112111112221121122112212211222121112221221111111111111111111111111", "positions_angstrom": [[2.306, 1.348, 12.543], [9.88, 9.676, 12.151], [5.968, 6.144, 9.429], [5.727, 4.44, 7.585], [4.212, 8.154, 11.92], [9.86, 3.636, 6.185], [4.069, 10.345, 7.924], [7.648, 7.876, 10.719], [0.819, 1.766, 12.082], [6.834, 3.78, 9.9], [5.613, 7.706, 12.609], [3.89, 1.062, 5.581], [5.192, 7.603, 6.369], [6.491, 0.835, 12.477], [0.76, 4.853, 10.321], [3.215, 5.732, 9.398], [1.605, 6.026, 9.526], [2.062, 2.992, 5.934], [9.553, 6.292, 6.343], [6.739, 4.906, 8.742], [4.602, 10.347, 6.378], [10.162, 10.208, 6.811], [0.714, 2.523, 8.121], [4.682, 3.587, 5.497], [3.867, 2.398, 7.84], [8.624, 9.138, 13.002], [4.644, 2.872, 16.508], [0.279, 1.008, 6.014], [8.73, 2.046, 9.304], [8.529, 8.687, 9.646], [3.622, 2.554, 6.22], [1.402, 7.336, 10.454], [4.951, 1.404, 12.411], [7.222, 8.325, 12.261], [6.201, 0.14, 6.546], [4.479, 6.776, 9.213], [1.425, 7.385, 12.081], [0.664, 1.588, 10.488], [4.22, 1.172, 8.866], [3.422, 1.019, 10.233], [7.399, 4.626, 5.609], [4.439, 8.884, 5.671], [8.222, 4.952, 8.056], [5.248, 6.187, 5.574], [5.856, 1.44, 9.278], [1.017, 6.368, 8.05], [5.783, 4.693, 5.992], [9.318, 7.638, 8.679], [2.977, 7.27, 12.544], [0.102, 4.717, 11.831], [3.695, 9.662, 12.148], [3.613, 0.728, 11.828], [10.247, 0.689, 12.689], [8.778, 4.847, 6.509], [6.532, 9.834, 11.913], [7.301, 9.563, 7.048], [8.658, 9.953, 6.27], [0.611, 3.315, 12.483], [0.461, 6.782, 17.13], [10.303, 7.266, 7.434], [7.347, 1.806, 11.487], [10.142, 0.188, 8.365], [4.367, 7.405, 7.739], [7.198, 2.181, 9.91], [7.586, 9.566, 8.651], [0.325, 8.695, 6.78], [10.347, 1.604, 9.132], [0.586, 2.57, 6.506], [8.982, 4.632, 11.889], [6.732, 8.081, 6.646], [9.494, 9.633, 10.575], [4.328, 7.93, 10.32], [9.201, 9.14, 22.445], [5.702, 6.417, 22.644], [2.203, 7.892, 24.03], [3.962, 7.711, 20.612], [3.944, 1.496, 24.453], [0.449, 0.055, 22.923], [5.695, 3.888, 22.447], [0.449, 5.304, 22.93], [9.446, 4.842, 18.769], [5.704, 7.891, 24.034], [5.596, 4.982, 18.736], [2.357, 10.223, 18.566], [7.45, 0.053, 22.931], [7.457, 5.018, 20.673], [7.448, 1.493, 24.459], [7.852, 6.95, 13.053], [0.452, 9.187, 24.397], [2.2, 6.417, 22.642], [7.305, 7.793, 20.546], [9.213, 3.585, 20.375], [2.199, 1.168, 22.638], [7.58, 0.614, 16.726], [9.196, 2.64, 24.034], [2.299, 9.05, 20.32], [2.284, 7.608, 18.732], [7.629, 6.079, 17.046], [7.493, 1.031, 19.078], [2.228, 5.115, 18.885], [2.196, 2.639, 24.031], [7.455, 9.187, 24.407], [0.452, 2.509, 20.498], [6.035, 3.544, 14.302], [3.952, 6.747, 24.453], [10.346, 4.844, 15.274], [4.895, 0.327, 16.154], [5.7, 3.583, 20.282], [1.676, 8.354, 16.758], [3.921, 6.283, 19.24], [0.448, 1.492, 24.455], [3.95, 5.304, 22.928], [9.201, 6.418, 22.643], [0.482, 6.384, 19.171], [2.105, 3.646, 20.281], [9.199, 1.17, 22.641], [6.228, 1.869, 15.589], [7.844, 5.194, 14.701], [3.954, 9.19, 24.405], [0.453, 6.745, 24.458], [5.887, 2.212, 18.714], [9.16, 8.828, 20.38], [5.707, 9.138, 22.448], [5.7, 1.166, 22.645], [5.612, 7.526, 18.605], [9.203, 7.891, 24.031], [7.449, 5.303, 22.932], [0.436, 5.057, 20.819], [5.755, 10.088, 18.573], [3.949, 0.054, 22.928], [7.44, 3.936, 24.408], [2.206, 9.138, 22.444], [1.83, 2.547, 18.249], [5.696, 2.641, 24.033], [7.32, -0.176, 20.761], [0.532, -0.211, 20.722], [5.618, 8.966, 20.364], [9.19, 3.89, 22.45], [7.454, 6.743, 24.459], [2.196, 3.888, 22.448], [7.409, 6.338, 19.086], [0.442, 3.935, 24.404], [3.945, 3.938, 24.405], [0.901, 8.034, 14.981], [7.214, 5.019, 12.824], [9.6, 6.882, 15.17], [5.619, 9.012, 16.796], [3.886, 1.591, 18.048], [3.758, 8.301, 16.514], [0.53, 7.838, 20.558], [7.46, 3.265, 16.59], [10.154, 1.746, 16.317], [10.834, 9.851, 16.881], [4.005, 5.037, 20.809], [3.983, -0.255, 20.797], [9.107, 2.28, 18.695], [7.467, 2.477, 20.601], [7.023, 0.919, 13.996], [-0.481, 3.68, 16.892], [8.442, 8.544, 15.946], [9.238, -0.09, 15.622], [6.271, 4.806, 16.159], [0.425, 0.883, 18.75], [9.151, 7.351, 18.997], [0.699, 8.778, 12.415], [0.593, 6.071, 12.635], [3.839, 2.617, 20.1], [9.043, 10.143, 18.886]]}, "run_times": ["melt and quench of 2 cells with the learned potential PET-MAD, 64 runs (168 atoms): 2,161 to 6,933 s each on 4 vCPUs (AMD EPYC, Intel Xeon).", "r²SCAN relaxation, 127 runs (168 atoms): 713 to 6,654 s each on 16 vCPUs (AMD EPYC, Intel Xeon).", "HSE06 single point, 4 runs (168 atoms): 959 to 1,657 s each on 16 vCPUs (AMD EPYC, Intel Xeon).", "r²SCAN relaxation, with no result as it passed its time limit: 21,604 s on 16 vCPUs (Intel Xeon)."]}